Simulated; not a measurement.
{"formula": "TiAu2", "space_group": "I4/mmm", "property": "relaxed structure and ground state", "method": {"name": "RPBE", "program": "dft", "in_general": "The crystal is relaxed with density functional theory in a plane-wave PAW code, using RPBE, a GGA functional, with spin. DFT starts from a learned potential's guess (PET-MAD or PET-OMat) where that lies near the starting structure, and from the starting structure too where the guess goes far. A few collinear magnetic orders are tried wherever a moment survives, and the relaxation keeps the starting symmetry unless such an order lowers it. All this is at 0 K, for perfectly ordered crystals, without zero-point energy, spin–orbit coupling, a Hubbard U or long-range dispersion forces."}, "structure": {"cell": {"a": 3.49, "c": 8.696}, "sites": [["Ti", "2a", 0, 0, 0], ["Au", "4e", 0, 0, 0.3358]], "relaxed_in": "RPBE", "starting_structure": "a calculated one from the Materials Project", "before_relaxation": {"space_group": "I4/mmm", "cell": {"a": 3.437, "c": 8.579}, "sites": [["Ti", "2a", 0, 0, 0], ["Au", "4e", 0, 0, 0.3356]]}}, "values": {"volume_Å3_per_atom": 17.65, "density_g_per_cm3": 13.85, "formation_energy_eV_per_atom": -0.434, "band_gap_eV": 0.0, "magnetic_order": "antiferromagnetic", "net_spin_moment_μB_per_formula_unit": 0.0, "largest_atomic_spin_moment_μB": 0.54}, "notes_on_the_results": {"notes": ["Relaxed TiAu₂: space group I4/mmm, 3 atoms in the primitive cell, 17.65 Å³ per atom, 13.85 g/cm³", "Neighbours: Ti has 10 Au (8 at 2.85 and 2 at 2.92 Å) and 4 Ti at 3.49 Å. Au has 5 Ti (4 at 2.85 and 1 at 2.92 Å) and 5 Au (1 at 2.86 and 4 at 2.88 Å).", "Formation energy: −0.434 eV per atom, from hcp Ti (space group P6_3/mmc) and fcc Au (space group Fm-3m).", "Magnetism: antiferromagnetic, with no net moment. Spins are parallel out to 4.94 Å, and opposed in all of the Ti–Ti pairs at 5.00 Å and in none at 6.98 Å. The spins form alternating (001) layers, 4.3 Å apart. The moments within atomic spheres, whose radii are about 0.4 of each atom's shortest bond and so grow with it, are Ti ±0.54 μB.", "This is the lowest state found from five collinear starts. On the structure relaxed from parallel spins, rougher runs with fewer k-points give the states these energies in meV per Ti, by the share of Ti–Ti pairs that are opposed: this order (none at 3.49 Å and all at 5.00 Å), −12.8; parallel (0.4 μB on Ti), 0; half at 3.49 Å and half at 5.00 Å (0.4 μB on Ti), +8.5; no moments, +21. With the full k-points, and relaxed only where that promised a gain, this state lies 11.8 meV per Ti below parallel spins. This order promised next to none, so its structure is the one to which the parallel start relaxed.", "Band gap (RPBE): none, so it is a metal. The density of states at the Fermi level, averaged over about 0.1 eV, is 0.49 per eV per atom."]}, "run_times": {"this_calculation": ["RPBE single point, 6 runs: from 3 s (3 atoms, 200 k-points, spin-polarised) to 11 s (6 atoms, 2,000 k-points, spin-polarised) on 4 vCPUs (AMD EPYC), summing to 33 s.", "RPBE relaxation (3 atoms, 864 k-points, spin-polarised, 5 steps): 7 s on 4 vCPUs (AMD EPYC).", "RPBE relaxation (3 atoms, 4,000 k-points, spin-polarised, 4 steps): 13 s on 16 vCPUs (AMD EPYC).", "RPBE single point (6 atoms, 288 k-points, spin-polarised, light settings): 7 s on 4 vCPUs (AMD EPYC).", "RPBE single point with band energies (6 atoms, 2,000 k-points, bands at 205 k-points, spin-polarised): 10 s on 16 vCPUs (AMD EPYC).", "Together these used 9.3 vCPU-minutes."]}}